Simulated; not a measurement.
{"formula": "ScRuPdIn", "space_group": "F-43m", "property": "Bader charges", "method": {"name": "r²SCAN, with Bader's analysis of the density", "program": "our DFT code", "known_error": "In our tests on over 100 crystals, our DFT code's and VASP's mean charges of an element differed by 0.01 e in the median, and by about 0.3 e at most, in perchlorates, where our DFT code's match a calculation with all the electrons."}, "notes": ["A Bader charge is not an oxidation state: in a salt it's usually smaller, and in an alloy it also counts how the atoms share the space.", "Our own script averages the atoms' charges, and gives any maximum of the density on a bond between two like atoms of a non-metal or metalloid to those atoms.", "Electrons between the atoms, as in an electride, count as an atom's unless the density has a maximum there."], "values": {"mean_charges_e": {"Sc": 1.58, "Ru": -0.99, "Pd": -0.94, "In": 0.36}, "mean_basin_volumes_Å3": {"Sc": 10.1, "Ru": 20.6, "Pd": 19.6, "In": 16.5}}, "structure": {"cell": {"a": 6.443}, "sites": [["Sc", "4a", 0, 0, 0], ["Ru", "4c", 0.25, 0.25, 0.25], ["Pd", "4d", 0.75, 0.75, 0.75], ["In", "4b", 0.5, 0.5, 0.5]], "relaxed_in": "r²SCAN", "starting_structure": "a calculated one from the Alexandria database"}, "ground_state": {"method": "r²SCAN", "program": "our DFT code", "energy_above_hull_meV_per_atom": 0, "magnetic_order": "none"}, "run_times": {"this_property": ["Our DFT code, r²SCAN single point with Bader charges (4 atoms, 15×15×15 k-mesh): 13 s on 4 vCPUs (AMD EPYC)."]}}